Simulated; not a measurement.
{"series": "The hop of an interstitial B in metals", "what_changes": "the host", "about": "These values are gathered from the members' own records, and the series may have further members that aren't given here. A pair of members is compared in the methods that have both. The methods disagree on it if two put it in opposite orders, each by more than any stated margin, and it's otherwise too close to tell if one is within that margin. Signs are counted likewise. A percentage is null where the mean size is within the margin. Agreement between methods doesn't show that they're right.", "quantities": [{"quantity": "the migration volume, in Å³", "methods_and_checks": ["Plane-wave PAW DFT, from supercells' stresses, with each method on its own lattice. This kind missed its check against measurements. The main methods missed five measured migration volumes, all small and four of them in metals, by 93% of their mean size on average, and one in its sign. PBEsol came within 15% on average of ten activation volumes of diffusion in Cu, Ag, Au and Al, but those are mostly the vacancy's formation. Five interstitials' anisotropies at rest in bcc metals came within 4% on average, though four were measured only as one range. No compound or saddle's anisotropy was checked. The k-mesh suits the barrier and the migration volume, in which its error mostly cancels, but is coarse for each state's own relaxation volume and dipole. "], "members": [{"member": "C54 TiSi2", "PBEsol": 4.8, "r²SCAN": 5.2, "RPBE": 5.2}, {"member": "WC-type TaN", "PBEsol": -2.5, "r²SCAN": -2.9, "RPBE": -3.0}, {"member": "bcc Mo", "PBEsol": 0.5, "r²SCAN": 0.6, "RPBE": 0.7}, {"member": "bcc Nb", "PBEsol": 0.3, "r²SCAN": 0.3, "RPBE": 0.3}, {"member": "bcc Ta", "PBEsol": 0.1, "r²SCAN": 0.0, "RPBE": 0.1}, {"member": "bcc W", "PBEsol": 0.8, "r²SCAN": 0.9, "RPBE": 1.0}, {"member": "fcc Ag", "PBEsol": 3.3, "r²SCAN": 3.6, "RPBE": 4.3}, {"member": "fcc Al", "PBEsol": 4.5, "r²SCAN": 4.4, "RPBE": 4.8}, {"member": "fcc Au", "PBEsol": 3.0, "r²SCAN": 3.2, "RPBE": 3.4}, {"member": "fcc Cu", "PBEsol": 1.6, "r²SCAN": 1.6, "RPBE": 1.9}, {"member": "fcc Ir", "PBEsol": 3.0, "r²SCAN": 3.1, "RPBE": 3.3}, {"member": "fcc Ni", "RPBE": 2.1, "PBEsol": 1.8}, {"member": "fcc Pt", "PBEsol": 2.6, "RPBE": 2.9}, {"member": "fcc Rh", "PBEsol": 3.0, "r²SCAN": 3.2, "RPBE": 3.5}, {"member": "hcp Co", "RPBE": 1.5, "PBEsol": 1.3}, {"member": "hcp Ru", "PBEsol": 1.9, "r²SCAN": 2.0, "RPBE": 2.2}, {"member": "hcp Ti", "PBEsol": -1.9, "r²SCAN": -2.2, "RPBE": -1.2}, {"member": "orthorhombic NiSi", "PBEsol": 4.4, "r²SCAN": 4.4, "RPBE": 4.5}, {"member": "rock-salt TaC", "PBEsol": 2.7, "r²SCAN": 2.8, "RPBE": 2.9}, {"member": "rock-salt TiC", "PBEsol": 3.1, "r²SCAN": 3.6, "RPBE": 3.7}, {"member": "rock-salt TiN", "PBEsol": 1.9, "r²SCAN": 1.9, "RPBE": 2.1}, {"member": "rock-salt ZrN", "note": "The atom that moves most is N.", "PBEsol": -0.5, "r²SCAN": -0.4, "RPBE": -0.1}], "agreement": {"margin": 0.7, "RPBE against PBEsol": {"on_each_member's_sign": {"agree": 18, "disagree": 0, "too_close_to_tell": 4}, "on_each_pair's_order": {"agree": 182, "disagree": 0, "too_close_to_tell": 49}, "mean_difference": 0.291, "mean_absolute_difference_as_percent_of_the_mean_size": 14.9, "mean_absolute_difference_in_changes_between_members_as_percent_of_their_mean_size": 13.5}, "r²SCAN against PBEsol": {"on_each_member's_sign": {"agree": 15, "disagree": 0, "too_close_to_tell": 4}, "on_each_pair's_order": {"agree": 140, "disagree": 0, "too_close_to_tell": 31}, "mean_difference": 0.0684, "mean_absolute_difference_as_percent_of_the_mean_size": 7.1, "mean_absolute_difference_in_changes_between_members_as_percent_of_their_mean_size": 9.9}}}]}